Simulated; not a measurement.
{"formula": "ScHf3N2", "space_group": "P-3m1", "property": "band gap", "method": {"name": "HSE06, without phonons or spin–orbit coupling", "program": "dft", "known_error": "In our tests HSE06 closed several narrow gaps, of up to 0.3 eV, and an optical one of 0.75 eV. A zero can also be false where the real crystal has a lower symmetry."}, "notes": ["The calculation keeps the crystal's symmetry, so it could miss a gap that needs orbitals or charges to order, or atoms to pair."], "structure": {"cell": {"a": 6.456, "c": 5.189}, "sites": [["Sc", "2d", "1/3", "2/3", 0.2448], ["Hf", "6i", 0.1671, 0.8329, 0.7602], ["N", "1a", 0, 0, 0], ["N", "3e", 0.5, 0, 0]], "relaxed_in": "r²SCAN", "starting_structure": "a calculated one from the Alexandria database"}, "values": {"band_gap_eV": 0.0}, "ground_state": {"method": "r²SCAN", "program": "dft", "energy_above_hull_meV_per_atom": 100, "band_gap_eV": 0.0, "band_gap_with_spin_orbit_eV": 0.0, "magnetic_order": "none"}, "run_times": {"this_property": ["HSE06 single point with band energies (12 atoms, 150 k-points, bands at 7 k-points): 4.0 min on 16 vCPUs (Intel Xeon 6975P-C)."]}}